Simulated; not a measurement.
{"formula": "CaGa2O4", "space_group": "P2_1/c", "property": "vacancy", "of": {"defect": "O vacancy", "site": ["O", "4e", 0.1362, 0.7426, 0.0702], "charge": 0}, "method": {"name": "r²SCAN supercell, relaxed in a fixed cell", "program": "dft", "known_error": "In 25 pure metals the vacancy's energy was 0.3 eV from the measured one on average and up to 1.1 eV off, and O's in twelve oxides 0.8 eV and up to 1.9; no alloy or metallic compound was checked, and of magnetic compounds only two oxides, whose O vacancies were 0.3 and 0.9 eV too high."}, "notes": ["It is in a supercell of 112 atoms that repeats every 11.9 Å.", "In the compound the chemical potential of O is at most its element's, and wherever it is lower, the vacancy costs less by as much.", "Only the neutral defect was calculated, though in a crystal with a gap a charged one may cost less.", "An element's sites are numbered in the order in which the structure lists them.", "The remaining notes are on the crystal's structure and ground state.", "The gap in r²SCAN is typically 20 to 30% too narrow, by our tests."], "values": {"formation_energy_with_its_atom_put_in_its_element_eV": 4.11, "the_same_with_no_atom_moved_eV": 4.93, "element_as": "O₂ molecules", "change_of_net_moment_muB": 0.0}, "structure": {"cell": {"a": 7.967, "b": 8.807, "c": 10.588, "beta": 94.86}, "sites": [["Ca", "4e", -0.0009, 0.2127, 0.1297], ["Ca", "4e", 0.4615, 0.236, 0.1468], ["Ga", "4e", 0.1749, 0.554, 0.1392], ["Ga", "4e", 0.2356, 0.059, 0.3698], ["Ga", "4e", 0.2898, 0.6096, 0.6177], ["Ga", "4e", 0.3011, 0.0951, 0.8907], ["O", "4e", 0.029, 0.5285, 0.825], ["O", "4e", 0.1362, 0.7426, 0.0702], ["O", "4e", 0.2085, 0.0703, 0.044], ["O", "4e", 0.2317, 0.2454, 0.2856], ["O", "4e", 0.2753, 0.0848, 0.5411], ["O", "4e", 0.2752, 0.587, 0.303], ["O", "4e", 0.3723, 0.5633, 0.7819], ["O", "4e", 0.4871, 0.6639, 0.5525]], "relaxed_in": "r²SCAN", "starting_structure": "a measured one from the Crystallography Open Database"}, "ground_state": {"method": "r²SCAN", "program": "dft", "energy_above_hull_meV_per_atom": 1, "magnetic_order": "none"}, "notes_on_the_results": {"notes": ["Of the sites that DFT relaxed, the cheapest is O2.", "Relaxing moves the nearest atoms: 2 Ga by 0.24 Å inwards on average. The only distance that shortens by 0.4 Å or more, to under 3.6 Å, is Ga–Ga, from 3.11 to 2.52 Å.", "The crystal's gap in r²SCAN is 3.79 eV, and the vacancy leaves 2.0 electrons in it, about 0.9 eV above the valence band.", "A learned potential (PET-OMat) gave DFT its first guesses, and found no other low minimum by pushing the atoms around this vacancy. From the undistorted crystal, DFT reached the same energy. Also relaxed: O5, 0.05 eV higher (its largest move is Ca's 0.35 Å, its shortest new contact is Ga–Ga at 2.56 Å and its highest filled level lies about 0.9 eV above the valence band); O1, 0.08 eV higher (its largest move is O's 0.43 Å, its shortest new contact is Ga–Ga at 2.50 Å and its highest filled level lies about 1.2 eV above the valence band); O8, 0.11 eV higher (its largest move is Ga's 0.37 Å, its shortest new contact is Ga–Ga at 2.54 Å and its highest filled level lies about 1.1 eV above the valence band); O7, 0.32 eV higher; O6, 0.36 eV higher; O3, 0.44 eV higher; O4, 0.44 eV higher."]}, "run_times": {"this_property": ["The learned potential PET-OMat, relaxations of a supercell with a vacancy (111 atoms, 8 defect positions): 4.2 min on 16 vCPUs (AMD EPYC).", "r²SCAN relaxation in a fixed cell, 15 runs (9 k-points): from 52 s to 3.1 min (both of those: 111 atoms, 6 steps) on 16 vCPUs, summing to 29 min.", "r²SCAN single point, 42 runs: from 16 s (56 atoms, 24 k-points) to 4.3 min (111 atoms, 9 k-points, spin-polarised) on 16 vCPUs, summing to 76 min.", "Together these used 29 vCPU-hours.", "Its runs, timed or not, include those on the perfect crystal, but not any shared ones behind its element's energy."]}}